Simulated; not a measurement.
{"formula": "CuCoCrO4", "space_group": "P4_122", "property": "refractive index and optical absorption", "method": {"name": "r²SCAN+U by independent particles, moved to HSE06's gap, without excitons, local fields, phonons or spin–orbit coupling", "program": "dft", "known_error": "In our test on pyrite, in which so large a shift was set by d levels, this method put the edge of absorption over 1 eV too high."}, "notes": ["HSE06 can hold up moments and open a false gap in a compound that is really a metal, as many with one d electron or a mixed valence are.", "The onsets share the error of HSE06's gap. In our tests on 44 magnetic insulators of 3d metals, HSE06 missed the measured gap, mostly an edge of absorption, by 0.7 eV on average, and was usually too wide.", "Coordinates of k are in the reciprocal axes of the conventional cell.", "The remaining notes are on the crystal's structure and ground state.", "r²SCAN binds monovalent Cu in oxides too weakly against divalent Cu and the metal, by about 0.1 eV for each Cu atom in our test against measurement. So it makes Cu₂O unstable against CuO and Cu, though the real one is stable.", "r²SCAN+U can choose the wrong magnetic order, or give one to a crystal that really has none."], "caution": "Some of these results are doubtful; see the notes after them.", "structure": {"cell": {"a": 5.944, "c": 7.651}, "sites": [["Cu", "4c", 0.2475, 0.2475, 0.375], ["Co", "4a", 0, 0.2453, 0], ["Cr", "4b", 0.5, 0.2431, 0], ["O", "8d", 0.034, 0.2432, 0.751], ["O", "8d", 0.2447, 0.4589, 0.0054]], "relaxed_in": "r²SCAN+U (U = 2.3 eV on Co and 1 eV on Cr)", "starting_structure": "a calculated one from the Open Quantum Materials Database"}, "values": {"refractive_index_at_long_wavelengths": 2.53, "electronic_permittivity": 6.4, "refractive_index_at_589_nm": 3.0, "refractive_index_at_589_nm_by_polarisation": {"across c": 2.97, "along c": 3.05}, "birefringence_at_long_wavelengths": 0.006, "birefringence_at_589_nm": 0.088, "abbe_number": null, "onset_of_direct_absorption_at_1_per_μm_eV": 2.25, "onset_above_band_gap_eV": 0.06, "onset_of_direct_absorption_at_10_per_μm_eV": 2.33, "direct_absorption_at_589_nm_per_μm": 0, "efficiency_of_an_ideal_solar_cell_0.5_μm_thick_by_direct_absorption_percent": 16.9}, "ground_state": {"method": "r²SCAN+U", "program": "dft", "energy_above_hull_meV_per_atom": 39, "magnetic_order": "ferrimagnetic", "kind_of_order_is_decided_in_this_method": false}, "notes_on_the_results": {"notes": ["The shift to HSE06's gap, of 1.95 eV, is probably set by d or f levels. It would then be false for the other transitions, and this spectrum far from the real one.", "Every transition is moved up by 1.95 eV, which makes the least direct gap 2.25 eV, as in HSE06. The band gap in HSE06 is 2.18 eV, and without phonons nothing is absorbed between the two.", "The transition across r²SCAN+U's least direct gap, at a point near k = (0.2, 0.2, 0.01), is forbidden or nearly so: its Kane energy 2|p|²/m is under 0.01 eV. No transition at that point up to 3.0 eV higher has a mean Kane energy of 1 eV. But absorption is strong just above that gap, so the transition across the least direct gap doesn't describe the edge.", "The polarisations' onsets lie close together: their spread, from where one reaches 1 per μm to where all do, is 0.03 eV.", "Up to 9 eV, the mean ε₂, smoothed by 0.1 eV, has 5 peaks, of which the lowest in energy and the most prominent are 5.8 at 2.6 eV, 4.9 at 4.6 eV, 6.0 at 7.7 eV and 5.7 at 8.7 eV.", "The mean index rises by 0.2864 from 656 to 486 nm, for an Abbe number of 7.0, which doesn't count, since the crystal absorbs at or near those wavelengths.", "Sunlight (AM1.5G) offers 10.9 mA/cm² above the band gap of 2.18 eV, of which a film 500 nm thick on a mirror, with no reflection at its front, absorbs 9.8 by direct transitions. With only the radiative loss of a perfect absorber with that gap, a film's efficiency would be 16.9%. That is as uncertain as the absorption near the edge.", "The shift exceeds the gap that it corrects, so the strength of the absorption near the edge is uncertain. Where that absorption is strong, the index is uncertain too, even at long wavelengths. In a magnet one shift for all transitions is crude, and those within an ion's own shell, which colour many such crystals, are missing.", "If this gap lies between the filled and the empty d levels of Co, HSE06 may overstate it, since in pyrite it sets such levels over 1 eV farther apart than GW does (Zhang and Jiang, 2021, Front. Chem. 9, 747972). The onsets would then be too high, and the index too low.", "The remaining notes are on the crystal's structure and ground state.", "One compound that might be among its lowest competing phases, Cu₅Co₁₉O₃₂ (structure by analogy, space group R3m, with 56 atoms in its primitive cell), went uncalculated, so the energy above the hull may be too low.", "The magnetic order is undecided, since the states that were compared may fill their orbitals differently.", "The crystal has moments on Cu, which has no U, and in our tests on such compounds so narrow a gap in r²SCAN+U was typically a seventh of HSE06's."]}, "run_times": {"this_property": ["HSE06 single point with band energies (28 atoms, 30 k-points, bands at 9 k-points, spin-polarised): 2.3 min on 16 vCPUs (AMD EPYC).", "r²SCAN+U single point with independent-particle optics, 2 runs (28 atoms, 150 k-points, spin-polarised): 4.5 min (1 k-point for the optics, 72 empty bands) and 52 min (107 empty bands, k·p interpolation between the k-points) on 16 vCPUs (AMD EPYC).", "Together these used 16 vCPU-hours."]}}